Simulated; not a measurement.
{"material": "amorphous Ga₂Ge₂O₇ on monolayer WSe₂", "family": "amorphous insulators on monolayer channels", "design": {"channel": "WSe2", "host": "Ga", "guest": "Ge", "share": 0.5, "nitrogen": 0}, "what": "one periodic stack of amorphous Ga₂Ge₂O₇ and monolayer WSe₂, with two interfaces", "formula": "Ga26W12Ge26H8O95Se24", "method": "A stack is periodic, with one perfect trigonal prismatic sheet of 12 formula units between the two faces of a film of the insulator. The film was melted and quenched alone by the learned potential PET-MAD, with every mass set to 25 u, and four hydrogens on each face, which extra anions balance (two H₂O in an oxide). Restraints kept it within 21 Å, the anions apart, and each hydrogen on an anion near its face. That potential, with D3's dispersion, laid the sheet on the film and set the stack's height. Then r²SCAN+rVV10 relaxed its atoms for up to about eight steps at Γ, and r²SCAN at one other k-point lined up the sheet and the film's middle by the potentials at their atoms. The insulator's edges are medians over 6 cells of the glass alone, which PET-MAD quenched and r²SCAN relaxed. They are from PBE0 with 1/ε∞ of exact exchange, in one snapshot of PET-MAD's zero-point and 300 K vibrations. The sheet is cut from the 2H crystal, as r²SCAN+rVV10 relaxes that. Its edges are the free sheet's in HSE06, each moved as spin–orbit coupling moves r²SCAN's. The code is our DFT code, but for the crystal, the spin–orbit shifts and the glass's ε∞, which are VASP's.", "check_against_measurements": {"summary": "This method failed its check, against 20 barriers for holes by photoemission on MoS₂ and WS₂ of one or more layers. A change of insulator was 1.31 eV off (root mean square), where 0.5 was allowed and predicting no change gives 1.28. The values were 1.0 eV off, and the worst, one each of TiO₂ and ZnO, 2.5 eV. Three changes of channel on silica were 0.95 eV off, against 0.57. Six conduction edges by internal photoemission were from 0.4 eV too low to 1.4 eV too high. These figures are from before hydrogen was tethered to the anions in the melt. The channel's gap, which the barrier for electrons subtracts, is unchecked, as are the density, the permittivity and the bonds.", "properties": {}}, "caveats": ["The barriers rest on the dipoles of the film's faces, which the potential and the assumed amount of hydrogen set, and the standard errors leave that out. The potential feels no long-range field, and nothing keeps a film unpolarised. So a stack's barriers are for the film's middle, between faces whose own can differ by 2 eV. An insulator that is grown on a sheet may meet it quite differently, and its screening of the sheet's gap isn't included.", "A stack has a gap if r²SCAN gives it over 0.3 eV at its one k-point. The others are averaged in, and the mean is unsound if they are the majority.", "By our own rule, a cell is partly crystallised if its cations' strongest Bragg peak is over half a perfect crystal's. Glassy ones have 0.15 to 0.4 of it, and some lie between.", "The hybrid's gaps of these glasses can miss those of real films by about 2 eV either way. Silica's is 9.9 eV against a measured 8.9 (Afanas'ev and Stesmans, 2000).", "The quick quench leaves defects in some films, such as molecules of water, or silicon with under four anions."], "this_stack": {"electron_barrier_ev": -0.953, "hole_barrier_ev": 4.892, "r2scan_gap_at_one_k_point_ev": 0.929}, "mean_of_all_stacks": {"electron_barrier_ev": -0.627, "hole_barrier_ev": 4.566, "percent_with_a_gap": 93.75}, "partly_crystallised": false, "strongest_bragg_peak_of_the_cations": 0.176, "closest_pair_across_without_hydrogen": {"atoms": "Se–O", "angstrom": 2.99}, "hydrogens_on_no_anion": 0, "oxygens_with_two_or_more_hydrogens": 1, "quench_ps": 15.6, "structure_from_learned_potential": {"lattice_angstrom": [[11.424, 0.0, 0.0], [-5.712, 9.894, 0.0], [0.0, 0.0, 26.279]], "sites_fractional": [["W", 0.1713, 0.6696, 0.0686], ["Se", 0.8372, 0.3359, 0.0057], ["Se", 0.8389, 0.3355, 0.1322], ["W", 0.3378, 0.0019, 0.0697], ["Se", 0.0031, 0.6689, 0.006], ["Se", 0.0049, 0.6687, 0.1324], ["W", 0.1714, 0.1692, 0.0695], ["Se", 0.8375, 0.8342, 0.0074], ["Se", 0.8384, 0.8358, 0.1337], ["W", 0.338, 0.5017, 0.0691], ["Se", 0.0034, 0.1677, 0.0063], ["Se", 0.0048, 0.1703, 0.1325], ["W", 0.5045, 0.8352, 0.0698], ["Se", 0.1721, 0.5027, 0.0052], ["Se", 0.1715, 0.5036, 0.1309], ["W", 0.5037, 0.3356, 0.07], ["Se", 0.1712, 0.0021, 0.0063], ["Se", 0.1721, 0.003, 0.133], ["W", 0.6709, 0.6681, 0.0708], ["Se", 0.3383, 0.3348, 0.0059], ["Se", 0.3371, 0.3356, 0.1331], ["W", 0.8372, 0.0016, 0.07], ["Se", 0.5062, 0.6688, 0.0069], ["Se", 0.5031, 0.6679, 0.1333], ["W", 0.6719, 0.1685, 0.0692], ["Se", 0.3392, 0.8366, 0.0059], ["Se", 0.3371, 0.8354, 0.1328], ["W", 0.8373, 0.5017, 0.0696], ["Se", 0.5043, 0.1687, 0.0068], ["Se", 0.5056, 0.1698, 0.1322], ["W", 0.0049, 0.8358, 0.0699], ["Se", 0.6691, 0.501, 0.0076], ["Se", 0.671, 0.5009, 0.1338], ["W", 0.0046, 0.3361, 0.0685], ["Se", 0.6714, 0.0013, 0.0062], ["Se", 0.6706, 0.0022, 0.1331], ["O", 0.5905, 0.3605, 0.5144], ["O", 0.2019, 0.9774, 0.5886], ["O", 0.6591, 0.4077, 0.8044], ["O", 0.7351, 0.8155, 0.8911], ["O", 0.3655, 0.5584, 0.4078], ["Ga", 0.2382, 0.5238, 0.4563], ["O", 0.8769, 0.243, 0.7214], ["Ga", 0.1172, 0.378, 0.8145], ["O", 0.3689, 0.9659, 0.6703], ["O", 0.9498, 0.2035, 0.8331], ["Ge", 0.7863, 0.7582, 0.3038], ["Ge", 0.899, 0.4183, 0.5541], ["Ge", 0.8599, 0.7366, 0.6166], ["O", 0.4438, 0.6764, 0.8857], ["O", 0.668, 0.0483, 0.4002], ["O", 0.749, 0.3423, 0.4141], ["Ga", 0.8993, 0.9667, 0.5355], ["O", 0.1178, 0.7464, 0.5065], ["Ga", 0.9467, 0.7176, 0.5131], ["O", 0.9886, 0.4287, 0.7935], ["O", 0.8563, 0.7829, 0.5525], ["O", 0.4249, 0.0409, 0.2435], ["O", 0.0614, 0.0918, 0.5712], ["O", 0.7533, 0.3481, 0.5953], ["O", 0.2926, 0.8724, 0.4222], ["O", 0.2267, 0.4051, 0.8703], ["O", 0.3845, 0.3348, 0.4416], ["O", 0.3874, 0.2292, 0.7523], ["O", 0.0407, 0.9474, 0.4962], ["Ge", 0.3772, 0.3392, 0.6044], ["O", 0.4715, 0.3222, 0.264], ["Ga", 0.8312, 0.2688, 0.8252], ["Ge", 0.9249, 0.416, 0.4182], ["O", 0.7639, 0.9683, 0.5716], ["O", 0.9775, 0.2976, 0.4076], ["O", 0.1665, 0.3638, 0.4879], ["Ga", 0.6745, 0.3904, 0.8783], ["O", 0.9096, 0.8831, 0.6503], ["O", 0.6719, 0.6218, 0.2637], ["Ge", 0.6293, 0.1771, 0.3947], ["Ga", 0.015, 0.1065, 0.8001], ["O", 0.1133, 0.9789, 0.3979], ["Ge", 0.5182, 0.481, 0.2874], ["O", 0.2416, 0.2547, 0.6472], ["Ge", 0.0678, 0.6112, 0.3178], ["O", 0.39, 0.5199, 0.2713], ["O", 0.4199, 0.0866, 0.8434], ["O", 0.8007, 0.6613, 0.3533], ["O", 0.9203, 0.69, 0.4437], ["O", 0.9264, 0.4641, 0.3448], ["O", 0.7064, 0.5884, 0.6248], ["Ge", 0.1868, 0.0658, 0.5358], ["Ge", 0.1947, 0.6714, 0.5439], ["O", 0.1239, 0.4427, 0.6937], ["Ge", 0.2283, 0.4665, 0.2926], ["O", 0.8938, 0.4934, 0.7021], ["O", 0.1149, 0.4327, 0.2412], ["Ga", 0.3041, 0.0303, 0.4085], ["Ga", 0.5476, 0.812, 0.7382], ["Ga", 0.4442, 0.1621, 0.2912], ["O", 0.6752, 0.1659, 0.7848], ["O", 0.0283, 0.6255, 0.2544], ["O", 0.6133, 0.2096, 0.3287], ["O", 0.1224, 0.0227, 0.806], ["O", 0.4497, 0.9065, 0.7667], ["Ge", 0.0632, 0.9268, 0.7462], ["Ga", 0.7483, 0.9559, 0.3761], ["Ge", 0.0033, 0.6656, 0.6917], ["O", 0.9229, 0.0841, 0.4799], ["Ge", 0.314, 0.848, 0.7205], ["O", 0.6954, 0.1134, 0.6434], ["O", 0.2128, 0.5956, 0.3221], ["O", 0.6063, 0.9639, 0.8655], ["Ge", 0.4714, 0.492, 0.4119], ["O", 0.2879, 0.7794, 0.5931], ["Ge", 0.372, 0.5408, 0.843], ["Ga", 0.5279, 0.025, 0.8215], ["O", 0.9866, 0.823, 0.89], ["O", 0.3008, 0.0885, 0.4838], ["O", 0.1442, 0.0583, 0.7013], ["Ga", 0.5737, 0.3211, 0.7435], ["Ge", 0.7049, 0.141, 0.7161], ["O", 0.6447, 0.7515, 0.6941], ["O", 0.8077, 0.8596, 0.4248], ["Ge", 0.78, 0.6926, 0.4156], ["Ga", 0.9912, 0.0073, 0.4324], ["O", 0.6965, 0.8378, 0.3238], ["O", 0.9402, 0.0681, 0.37], ["O", 0.6934, 0.9821, 0.7249], ["Ga", 0.5558, 0.5725, 0.6699], ["O", 0.3873, 0.4731, 0.7104], ["O", 0.1576, 0.3146, 0.3281], ["O", 0.4806, 0.0763, 0.5775], ["O", 0.5124, 0.3093, 0.9095], ["O", 0.4511, 0.5122, 0.6088], ["Ga", 0.0735, 0.079, 0.6413], ["O", 0.9924, 0.7034, 0.6279], ["Ga", 0.1227, 0.742, 0.4281], ["O", 0.9164, 0.9604, 0.7559], ["Ga", 0.7913, 0.3197, 0.3015], ["Ge", 0.9811, 0.4148, 0.7251], ["O", 0.6265, 0.5906, 0.4454], ["O", 0.1475, 0.266, 0.768], ["Ge", 0.44, 0.2593, 0.4854], ["O", 0.9584, 0.872, 0.2886], ["Ga", 0.9918, 0.2615, 0.4982], ["O", 0.6095, 0.2219, 0.6979], ["O", 0.9552, 0.7571, 0.7308], ["Ge", 0.8163, 0.7218, 0.875], ["O", 0.089, 0.7509, 0.3519], ["O", 0.4862, 0.1655, 0.4246], ["O", 0.4835, 0.4862, 0.8236], ["O", 0.3034, 0.6569, 0.5033], ["Ge", 0.6367, 0.5525, 0.7901], ["Ga", 0.2876, 0.5576, 0.7191], ["O", 0.3221, 0.251, 0.5456], ["O", 0.2735, 0.5531, 0.7913], ["Ga", 0.2731, 0.2816, 0.7192], ["O", 0.5244, 0.4666, 0.3531], ["Ge", 0.8269, 0.1144, 0.6077], ["O", 0.6236, 0.5025, 0.7245], ["O", 0.7586, 0.5663, 0.902], ["O", 0.088, 0.1244, 0.8891], ["O", 0.2955, 0.0526, 0.3335], ["O", 0.8662, 0.2109, 0.3053], ["Ge", 0.3359, 0.9466, 0.6045], ["Ga", 0.3061, 0.0788, 0.796], ["Ga", 0.1049, 0.9195, 0.3306], ["Ga", 0.8102, 0.9247, 0.6967], ["O", 0.7658, 0.3786, 0.2424], ["O", 0.1598, 0.6925, 0.7106], ["O", 0.7846, 0.6938, 0.8086], ["O", 0.7769, 0.3114, 0.8812], ["O", 0.8462, 0.5458, 0.541], ["O", 0.5215, 0.3242, 0.6216], ["Ge", 0.9889, 0.2316, 0.3486], ["Ga", 0.6701, 0.4504, 0.5743], ["O", 0.5746, 0.7448, 0.7971], ["O", 0.2257, 0.9178, 0.7576], ["Ga", 0.5944, 0.201, 0.6233], ["O", 0.3901, 0.7359, 0.7005], ["O", 0.0882, 0.5627, 0.427], ["O", 0.9066, 0.368, 0.4891], ["O", 0.9173, 0.2561, 0.5673], ["O", 0.924, 0.1018, 0.6578], ["Ge", 0.5965, 0.8091, 0.8597], ["O", 0.0668, 0.5248, 0.5738], ["H", 0.0542, 0.5709, 0.2341], ["H", 0.085, 0.3475, 0.2243], ["H", 0.8234, 0.4754, 0.2399], ["H", 0.4891, 0.0836, 0.2164], ["H", 0.0238, 0.9183, 0.8829], ["H", 0.4623, 0.2205, 0.8941], ["H", 0.0169, 0.1308, 0.9066], ["H", 0.1612, 0.219, 0.8882]]}, "structure_after_r2scan": {"lattice_angstrom": [[11.424, 0.0, 0.0], [-5.712, 9.894, 0.0], [0.0, 0.0, 26.279]], "sites_fractional": [["W", 0.2161, 0.6713, 0.0688], ["Se", 0.8821, 0.3374, 0.0058], ["Se", 0.8825, 0.3369, 0.1336], ["W", 0.3818, 0.0032, 0.0696], ["Se", 0.0473, 0.6701, 0.006], ["Se", 0.0496, 0.6705, 0.1326], ["W", 0.2163, 0.1709, 0.07], ["Se", 0.8818, 0.8365, 0.0064], ["Se", 0.882, 0.8365, 0.1338], ["W", 0.3827, 0.5037, 0.0693], ["Se", 0.0482, 0.1705, 0.0073], ["Se", 0.0488, 0.1711, 0.1333], ["W", 0.5486, 0.8369, 0.0693], ["Se", 0.2159, 0.504, 0.0055], ["Se", 0.2177, 0.5059, 0.1321], ["W", 0.5476, 0.3367, 0.0702], ["Se", 0.2154, 0.0042, 0.006], ["Se", 0.2157, 0.0037, 0.1334], ["W", 0.7157, 0.6701, 0.07], ["Se", 0.382, 0.3367, 0.0062], ["Se", 0.3816, 0.3377, 0.1338], ["W", 0.8809, 0.0025, 0.0701], ["Se", 0.55, 0.6702, 0.006], ["Se", 0.5488, 0.6705, 0.1332], ["W", 0.7167, 0.1704, 0.0697], ["Se", 0.3826, 0.8378, 0.0054], ["Se", 0.3819, 0.8366, 0.133], ["W", 0.8815, 0.5026, 0.07], ["Se", 0.5493, 0.1706, 0.0064], ["Se", 0.5496, 0.1703, 0.1327], ["W", 0.0487, 0.8376, 0.0697], ["Se", 0.7141, 0.5014, 0.0072], ["Se", 0.7149, 0.5035, 0.1338], ["W", 0.0488, 0.3386, 0.0696], ["Se", 0.7159, 0.0037, 0.0059], ["Se", 0.7144, 0.0028, 0.1334], ["O", 0.581, 0.3548, 0.515], ["O", 0.1916, 0.9759, 0.5872], ["O", 0.6492, 0.4054, 0.8027], ["O", 0.7404, 0.8327, 0.8867], ["O", 0.3522, 0.5535, 0.4092], ["Ga", 0.2252, 0.5194, 0.4575], ["O", 0.8669, 0.2469, 0.7158], ["Ga", 0.11, 0.3824, 0.8139], ["O", 0.3598, 0.9694, 0.6684], ["O", 0.9411, 0.2085, 0.8318], ["Ge", 0.7762, 0.7545, 0.3042], ["Ge", 0.8865, 0.413, 0.5551], ["Ge", 0.8479, 0.7352, 0.6165], ["O", 0.4436, 0.6745, 0.8879], ["O", 0.6566, 0.0445, 0.4013], ["O", 0.7382, 0.3375, 0.4148], ["Ga", 0.8891, 0.9651, 0.5356], ["O", 0.1058, 0.7438, 0.5077], ["Ga", 0.934, 0.7115, 0.5141], ["O", 0.9784, 0.4302, 0.7923], ["O", 0.846, 0.781, 0.5521], ["O", 0.4072, 0.0362, 0.2449], ["O", 0.0506, 0.0905, 0.5719], ["O", 0.7408, 0.3428, 0.5965], ["O", 0.2815, 0.8698, 0.4247], ["O", 0.2221, 0.4087, 0.8684], ["O", 0.3766, 0.3319, 0.4416], ["O", 0.3772, 0.2304, 0.75], ["O", 0.0317, 0.9496, 0.4964], ["Ge", 0.3658, 0.3371, 0.6045], ["O", 0.4558, 0.3194, 0.2661], ["Ga", 0.824, 0.2749, 0.8268], ["Ge", 0.9145, 0.4138, 0.4186], ["O", 0.7545, 0.9667, 0.5719], ["O", 0.9707, 0.2979, 0.4085], ["O", 0.1552, 0.3604, 0.49], ["Ga", 0.6576, 0.3896, 0.8786], ["O", 0.8958, 0.8809, 0.65], ["O", 0.6615, 0.6189, 0.2646], ["Ge", 0.6189, 0.1734, 0.3946], ["Ga", 0.01, 0.1093, 0.803], ["O", 0.0998, 0.9731, 0.3989], ["Ge", 0.5066, 0.4802, 0.2878], ["O", 0.2311, 0.2559, 0.648], ["Ge", 0.056, 0.609, 0.3185], ["O", 0.3795, 0.5211, 0.2723], ["O", 0.4156, 0.0922, 0.8416], ["O", 0.7924, 0.6594, 0.3543], ["O", 0.9084, 0.6877, 0.445], ["O", 0.9155, 0.4615, 0.3461], ["O", 0.6951, 0.5865, 0.6242], ["Ge", 0.1773, 0.068, 0.5357], ["Ge", 0.1821, 0.6679, 0.5448], ["O", 0.1156, 0.4457, 0.6936], ["Ge", 0.2158, 0.4658, 0.2917], ["O", 0.8866, 0.4978, 0.7013], ["O", 0.0977, 0.4341, 0.2427], ["Ga", 0.2912, 0.0263, 0.4095], ["Ga", 0.5402, 0.8154, 0.7387], ["Ga", 0.4307, 0.1594, 0.2915], ["O", 0.672, 0.1692, 0.7849], ["O", 0.0117, 0.6306, 0.2571], ["O", 0.5999, 0.2063, 0.3295], ["O", 0.1191, 0.027, 0.8054], ["O", 0.4488, 0.9192, 0.7638], ["Ge", 0.0563, 0.9283, 0.7468], ["Ga", 0.7383, 0.9547, 0.376], ["Ge", 0.9966, 0.6696, 0.6911], ["O", 0.9106, 0.0823, 0.4802], ["Ge", 0.3088, 0.8538, 0.7193], ["O", 0.6797, 0.1039, 0.6438], ["O", 0.1996, 0.5923, 0.3235], ["O", 0.5962, 0.9669, 0.8665], ["Ge", 0.4605, 0.4902, 0.4123], ["O", 0.2761, 0.7773, 0.5937], ["Ge", 0.3677, 0.5467, 0.8418], ["Ga", 0.5225, 0.0291, 0.8214], ["O", 0.9799, 0.8128, 0.8805], ["O", 0.2904, 0.087, 0.4837], ["O", 0.1345, 0.0529, 0.6996], ["Ga", 0.5632, 0.3202, 0.7419], ["Ge", 0.6955, 0.1395, 0.717], ["O", 0.6349, 0.7516, 0.6948], ["O", 0.7969, 0.8577, 0.4256], ["Ge", 0.769, 0.691, 0.4161], ["Ga", 0.9795, 0.0055, 0.4327], ["O", 0.6863, 0.833, 0.3254], ["O", 0.9304, 0.0673, 0.3708], ["O", 0.6906, 0.9839, 0.7273], ["Ga", 0.5454, 0.5731, 0.6697], ["O", 0.3774, 0.4786, 0.7095], ["O", 0.1463, 0.3138, 0.3276], ["O", 0.4707, 0.0748, 0.5761], ["O", 0.4933, 0.308, 0.9068], ["O", 0.4427, 0.5104, 0.6085], ["Ga", 0.0637, 0.0798, 0.6419], ["O", 0.9825, 0.7049, 0.627], ["Ga", 0.1112, 0.7392, 0.429], ["O", 0.9117, 0.9632, 0.7573], ["Ga", 0.7784, 0.3176, 0.3017], ["Ge", 0.9712, 0.4164, 0.7242], ["O", 0.6153, 0.5887, 0.4461], ["O", 0.1382, 0.2673, 0.7677], ["Ge", 0.4353, 0.2543, 0.4831], ["O", 0.9482, 0.87, 0.2901], ["Ga", 0.9797, 0.2582, 0.4992], ["O", 0.5981, 0.218, 0.6979], ["O", 0.9478, 0.7589, 0.7307], ["Ge", 0.8063, 0.7256, 0.8707], ["O", 0.0786, 0.7481, 0.3539], ["O", 0.4767, 0.1616, 0.4263], ["O", 0.4691, 0.4832, 0.8185], ["O", 0.2904, 0.6525, 0.5045], ["Ge", 0.6262, 0.5485, 0.7888], ["Ga", 0.2783, 0.5639, 0.719], ["O", 0.3113, 0.2497, 0.546], ["O", 0.2647, 0.5587, 0.791], ["Ga", 0.2656, 0.289, 0.7196], ["O", 0.5161, 0.4693, 0.3538], ["Ge", 0.8148, 0.1105, 0.6089], ["O", 0.6119, 0.5, 0.7226], ["O", 0.7284, 0.5678, 0.8966], ["O", 0.0812, 0.1293, 0.885], ["O", 0.2845, 0.0499, 0.3355], ["O", 0.849, 0.2058, 0.3089], ["Ge", 0.3252, 0.9454, 0.6028], ["Ga", 0.3006, 0.0827, 0.795], ["Ga", 0.0945, 0.9161, 0.3313], ["Ga", 0.8031, 0.923, 0.6989], ["O", 0.7499, 0.3781, 0.2441], ["O", 0.1545, 0.698, 0.7081], ["O", 0.7688, 0.6976, 0.8041], ["O", 0.7659, 0.3173, 0.8816], ["O", 0.8335, 0.5403, 0.5419], ["O", 0.5091, 0.3195, 0.6219], ["Ge", 0.979, 0.231, 0.3491], ["Ga", 0.6578, 0.4449, 0.5754], ["O", 0.5539, 0.7455, 0.7988], ["O", 0.2196, 0.9199, 0.7572], ["Ga", 0.581, 0.1947, 0.6242], ["O", 0.3838, 0.7415, 0.7004], ["O", 0.077, 0.5603, 0.4289], ["O", 0.8952, 0.365, 0.4898], ["O", 0.9052, 0.2534, 0.5685], ["O", 0.9138, 0.0998, 0.6586], ["Ge", 0.5899, 0.8137, 0.8612], ["O", 0.0541, 0.5216, 0.5748], ["H", 0.0459, 0.5922, 0.2322], ["H", 0.0767, 0.3582, 0.2207], ["H", 0.8134, 0.4733, 0.2393], ["H", 0.4582, 0.0768, 0.2143], ["H", 0.021, 0.9102, 0.8811], ["H", 0.4478, 0.2143, 0.8961], ["H", 0.0145, 0.1301, 0.9076], ["H", 0.1562, 0.2235, 0.8867]]}, "definitions": "The barrier for holes is the channel's valence edge less the insulator's, and that for electrons is the insulator's conduction edge less the channel's. By our own rule, the glass's valence edge passes over one filled level for every 20 anions, which in oxides usually puts it 0.2 to 0.7 eV under the highest, and with nitrogen can put it further. Its conduction edge passes over up to as many empty levels that are spread over fewer than ten atoms.", "run_times": ["r²SCAN and HSE06 on the channel in our DFT code, 2 runs (3 to 12 atoms): 24 to 45 s each on 16 vCPUs (AMD EPYC, Intel Xeon).", "melt, quench and vibrations of the glass with PET-MAD, 6 runs (121 atoms): 2,580 to 3,208 s each on 4 vCPUs (AMD EPYC).", "r²SCAN relaxation of the glass in our DFT code, 6 runs (121 atoms): 182 to 1,149 s each on 16 vCPUs (AMD EPYC, Intel Xeon).", "levels of the glass in our DFT code, once with HSE06 and twice with dielectric-dependent PBE0, 6 runs (121 atoms): 630 to 1,525 s each on 16 vCPUs (AMD EPYC, Intel Xeon).", "melt and quench of the film with PET-MAD, 16 runs (155 atoms): 2,557 to 3,363 s each on 4 vCPUs (AMD EPYC).", "relaxation of the sheet on the film with PET-MAD and D3, 16 runs (191 atoms): 334 to 988 s each on 4 vCPUs (AMD EPYC).", "r²SCAN+rVV10 relaxation of the stack in our DFT code, 16 runs (191 atoms): 135 to 217 s each on 16 vCPUs (AMD EPYC, Intel Xeon)."]}